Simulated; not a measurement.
{"formula": "SrIrIn4", "space_group": "Cmcm", "property": "Bader charges", "method": {"name": "r²SCAN, with Bader's analysis of the density", "program": "our DFT code", "known_error": "In our tests on over 100 crystals, our DFT code's and VASP's mean charges of an element differed by 0.01 e in the median, and by about 0.3 e at most, in perchlorates, where our DFT code's match a calculation with all the electrons."}, "notes": ["Sites are numbered by element in the order of the structure's list, and are given only where an element's atoms differ by 0.05 e or more.", "A Bader charge is not an oxidation state: in a salt it's usually smaller, and in an alloy it also counts how the atoms share the space.", "Our own script averages the atoms' charges, and gives any maximum of the density on a bond between two like atoms of a non-metal or metalloid to those atoms.", "Electrons between the atoms, as in an electride, count as an atom's unless the density has a maximum there.", "The values leave out spin–orbit coupling."], "caution": "The crystal's structure or ground state is in some doubt; see the notes after the results.", "structure": {"cell": {"a": 4.532, "b": 17.291, "c": 7.476}, "sites": [["Sr", "4c", 0, 0.3749, 0.25], ["Ir", "4c", 0, 0.7248, 0.25], ["In", "4a", 0, 0, 0], ["In", "4c", 0, 0.5709, 0.25], ["In", "8f", 0, 0.1874, 0.0498]], "relaxed_in": "r²SCAN", "starting_structure": "a calculated one from the Alexandria database"}, "values": {"mean_charges_e": {"Sr": 1.35, "Ir": -1.48, "In": 0.03}, "charges_of_unlike_sites_e": {"In1": -0.37, "In2": -0.01, "In3": 0.26}, "mean_basin_volumes_Å3": {"Sr": 19.6, "Ir": 26.1, "In": 25.2}}, "ground_state": {"method": "r²SCAN", "program": "our DFT code", "energy_above_hull_meV_per_atom": 21, "magnetic_order": "none"}, "notes_on_the_results": {"notes": ["The remaining notes are on the crystal's structure and ground state.", "The crystal lies 21 meV per atom above another structure of this formula, one from the Materials Project in space group Pmma."]}, "run_times": {"this_property": ["Our DFT code, r²SCAN single point with Bader charges (12 atoms, 360 k-points): 19 s on 16 vCPUs (Intel Xeon)."]}}